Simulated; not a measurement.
{"formula": "Sc2Mg3AgAu2", "space_group": "P-4m2", "property": "Bader charges", "method": {"name": "r²SCAN, with Bader's analysis of the density", "program": "our DFT code", "known_error": "In our tests on over 100 crystals, our DFT code's and VASP's mean charges of an element differed by 0.01 e in the median, and by about 0.3 e at most, in perchlorates, where our DFT code's match a calculation with all the electrons."}, "notes": ["Sites are numbered by element in the order of the structure's list, and are given only where an element's atoms differ by 0.05 e or more.", "A Bader charge is not an oxidation state: in a salt it's usually smaller, and in an alloy it also counts how the atoms share the space.", "Our own script averages the atoms' charges, and gives any maximum of the density on a bond between two like atoms of a non-metal or metalloid to those atoms.", "Electrons between the atoms, as in an electride, count as an atom's unless the density has a maximum there.", "The values leave out spin–orbit coupling."], "structure": {"cell": {"a": 4.742, "c": 6.718}, "sites": [["Sc", "2g", 0, 0.5, 0.2603], ["Mg", "1a", 0, 0, 0], ["Mg", "2g", 0, 0.5, 0.7447], ["Ag", "1c", 0.5, 0.5, 0.5], ["Au", "1b", 0.5, 0.5, 0], ["Au", "1d", 0, 0, 0.5]], "relaxed_in": "r²SCAN", "starting_structure": "a calculated one from the Open Quantum Materials Database"}, "values": {"mean_charges_e": {"Sc": 1.5, "Mg": 1.38, "Ag": -1.19, "Au": -2.99}, "charges_of_unlike_sites_e": {"Mg1": 1.07, "Mg2": 1.54, "Au1": -3.22, "Au2": -2.76}, "mean_basin_volumes_Å3": {"Sc": 12.0, "Mg": 7.5, "Ag": 25.6, "Au": 39.4}}, "ground_state": {"method": "r²SCAN", "program": "our DFT code", "energy_above_hull_meV_per_atom": 56, "magnetic_order": "none"}, "run_times": {"this_property": ["Our DFT code, r²SCAN single point with Bader charges (8 atoms, 576 k-points): 40 s on 4 vCPUs (AMD EPYC)."]}}